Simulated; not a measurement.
{"formula": "Nb6WGa", "space_group": "Pm-3", "property": "plasma frequency and Fermi velocity", "method": {"name": "r²SCAN", "program": "The DFT code and BoltzTraP2 26.3.1", "known_error": "In our tests on 28 metals, its plasma frequencies missed the measured ones by 13% in the median and were mostly too high, most of all in the magnets Fe and FeSn, at 1.7 and 2.6 times the measured."}, "notes": ["BoltzTraP2 interpolated the bands from 589 irreducible k-points. The sums over the Fermi surface are at 300 K, without spin–orbit coupling. The plasma frequency is Drude's, unscreened. All electrons are taken to have one mean free path λ, which isn't calculated. Correlations that make electrons heavier are left out."], "values": {"plasma_frequency_eV": 3.42, "rms_fermi_velocity_1e5_m_per_s": 3.46, "resistivity_times_mean_free_path_1e-16_ohm_m2": 15.4}, "structure": {"cell": {"a": 5.186}, "sites": [["Nb", "6f", 0.2446, 0, 0.5], ["W", "1a", 0, 0, 0], ["Ga", "1b", 0.5, 0.5, 0.5]], "relaxed_in": "r²SCAN", "starting_structure": "a calculated one from the Alexandria database"}, "ground_state": {"method": "r²SCAN", "program": "dft", "energy_above_hull_meV_per_atom": 9, "magnetic_order": "none"}, "notes_on_the_results": {"notes": ["On their own k-mesh, these sums have 0.65 states per eV and atom at the Fermi level."]}, "run_times": {"this_property": ["r²SCAN single point with band energies, 2 runs (8 atoms, 432 k-points): 10 s (bands at 45 k-points) and 12 s (bands at 90 k-points) on 4 vCPUs (AMD EPYC).", "r²SCAN single point with band energies, 5 runs (8 atoms, 432 k-points): from 6 s (bands at 238 k-points) to 14 s (bands at 320 k-points) on 16 vCPUs (AMD EPYC), summing to 52 s.", "BoltzTraP2, band interpolation and Boltzmann transport, 4 runs (8 atoms): from 3 s (6 bands, 45 irreducible k-points) to 5 s (7 bands, 589 irreducible k-points) on 4 vCPUs (AMD EPYC), summing to 14 s.", "Together these used 16 vCPU-minutes."]}}